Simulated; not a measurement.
{"formula": "La2Pd3Ge4Si", "space_group": "P-4m2", "property": "electric field gradients and quadrupole couplings", "method": {"name": "r²SCAN", "program": "our DFT code", "known_error": "In our tests on 74 crystals, 83 quadrupole couplings of various elements lay typically 10% from the measured ones, and within 25% four times in five, though small ones can be far off."}, "notes": ["The gradients are for atoms at rest. Vzz is the tensor's principal value of largest size. A coupling is the size of eQVzz/h, for the isotope's tabulated quadrupole moment Q (Stone, IAEA, INDC(NDS)-0833, 2021). A site's number counts its element's sites in the structure's order."], "caution": "Some of these results are doubtful; see the notes after them.", "values": {"sites": {"La": {"Vzz_1e21_V_per_m2": 3.98, "asymmetry": 0.92, "Vzz_axis": "along c", "isotope": "139La", "quadrupole_coupling_size_MHz": 19.8, "highest_NQR_line_MHz": 3.87}, "Pd1": {"Vzz_1e21_V_per_m2": -5.68, "asymmetry": 0.0, "isotope": "105Pd", "quadrupole_coupling_size_MHz": 90.7, "highest_NQR_line_MHz": 27.2}, "Pd2": {"Vzz_1e21_V_per_m2": 0.97, "asymmetry": 0.92, "isotope": "105Pd", "quadrupole_coupling_size_MHz": 15.5, "highest_NQR_line_MHz": 4.14}, "Ge1": {"Vzz_1e21_V_per_m2": -9.83, "asymmetry": 0.0, "isotope": "73Ge", "quadrupole_coupling_size_MHz": 46.6, "highest_NQR_line_MHz": 7.77}, "Ge2": {"Vzz_1e21_V_per_m2": -10.9, "asymmetry": 0.0, "isotope": "73Ge", "quadrupole_coupling_size_MHz": 51.6, "highest_NQR_line_MHz": 8.6}, "Ge3": {"Vzz_1e21_V_per_m2": 10.1, "asymmetry": 0.27, "isotope": "73Ge", "quadrupole_coupling_size_MHz": 47.6, "highest_NQR_line_MHz": 7.89}, "Si": {"Vzz_1e21_V_per_m2": -4.81, "asymmetry": 0.0}}}, "structure": {"cell": {"a": 4.389, "c": 10.132}, "sites": [["La", "2g", 0, 0.5, 0.2523], ["Pd", "1a", 0, 0, 0], ["Pd", "2g", 0, 0.5, 0.624], ["Ge", "1c", 0.5, 0.5, 0.5], ["Ge", "1d", 0, 0, 0.5], ["Ge", "2g", 0, 0.5, 0.8676], ["Si", "1b", 0.5, 0.5, 0]], "relaxed_in": "r²SCAN", "starting_structure": "a calculated one from the Alexandria database"}, "ground_state": {"method": "r²SCAN", "program": "our DFT code", "energy_above_hull_meV_per_atom": 73, "magnetic_order": "none"}, "notes_on_the_results": {"notes": ["The gradient at Pd1 and Pd2 is what is left of large parts that cancel. In our repeats of gradients over 0.3 × 10²¹ V/m² that passed our other checks, our DFT code's and VASP's sizes differed by over a quarter at 3 of 36 sites of Pd and 12 of 55 of Pt.", "At Pd1, Pd2, Ge1, Ge2, Ge3 and Si, a coarser mesh of k-points may change the gradient by up to a quarter, or by 0.04 × 10²¹ V/m² where it is small.", "Where the asymmetry is near 1, Vzz's sign and axis say little."]}, "run_times": {"this_property": ["Our DFT code, r²SCAN single point with electric field gradients (10 atoms, 2,028 k-points): 36 s on 16 vCPUs (AMD EPYC).", "Our DFT code, r²SCAN single point with electric field gradients (10 atoms, 968 k-points): 56 s on 4 vCPUs (AMD EPYC).", "Together these used 13 vCPU-minutes."]}}